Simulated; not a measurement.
{"formula": "Ni2Co(PO4)2", "space_group": "P2_1", "property": "refractive index and optical absorption", "method": {"name": "r²SCAN+U by independent particles, moved to HSE06's gap, without excitons, local fields, phonons or spin–orbit coupling", "program": "dft", "known_error": "We have no test on magnets, and in our tests on 54 other crystals with direct gaps over 1.2 eV, it missed the refractive index measured below the gap by 3% on average."}, "notes": ["In a magnet one shift for all transitions is crude, and those within an ion's own shell, which colour many such crystals, are missing.", "The onsets share the error of HSE06's gap. In our tests on 44 magnetic insulators of 3d metals, HSE06 missed the measured gap, mostly an edge of absorption, by 0.7 eV on average, and was usually too wide.", "Coordinates of k are in the reciprocal axes of the conventional cell.", "The remaining notes are on the crystal's structure and ground state.", "In our tests on oxides, the gap in r²SCAN with a U missed measured ones by 0.5 eV on average, and was about as often too wide as too narrow.", "r²SCAN+U can choose the wrong magnetic order, or give one to a crystal that really has none."], "values": {"refractive_index_at_long_wavelengths": 1.76, "electronic_permittivity": 3.09, "refractive_index_at_589_nm": 1.78, "refractive_index_at_589_nm_by_polarisation": {"at 39° from a": 1.74, "at 38° from c": 1.79, "along b": 1.8}, "birefringence_at_long_wavelengths": 0.061, "birefringence_at_589_nm": 0.065, "abbe_number": 50, "onset_of_direct_absorption_at_1_per_μm_eV": 4.87, "onset_above_band_gap_eV": 0.13, "onset_of_direct_absorption_at_10_per_μm_eV": 5.59, "direct_absorption_at_589_nm_per_μm": 0, "efficiency_of_an_ideal_solar_cell_0.5_μm_thick_by_direct_absorption_percent": 0.0}, "structure": {"cell": {"a": 5.884, "b": 4.713, "c": 10.19, "beta": 91.17}, "sites": [["Ni", "2a", -0.0034, 0, 0.2529], ["Ni", "2a", 0.258, 0.5131, 0.4756], ["Co", "2a", 0.2622, 0.9804, 0.9765], ["P", "2a", 0.242, 0.4236, 0.1576], ["P", "2a", 0.25, 0.0773, 0.6531], ["O", "2a", 0.0356, 0.2327, 0.5869], ["O", "2a", 0.0282, 0.2678, 0.0934], ["O", "2a", 0.2244, 0.7464, 0.1515], ["O", "2a", 0.2325, 0.7542, 0.6466], ["O", "2a", 0.2449, 0.3067, 0.2987], ["O", "2a", 0.2476, 0.1913, 0.7945], ["O", "2a", 0.4374, 0.3105, 0.0747], ["O", "2a", 0.4475, 0.1977, 0.5745]], "relaxed_in": "r²SCAN+U (U = 2.4 eV on Ni and 2.3 eV on Co)", "starting_structure": "a calculated one from the Materials Project"}, "ground_state": {"method": "r²SCAN+U", "program": "dft", "energy_above_hull_meV_per_atom": 2, "magnetic_order": "antiferromagnetic"}, "notes_on_the_results": {"notes": ["Every transition is moved up by 1.12 eV, which makes the least direct gap 4.80 eV, as in HSE06. The band gap in HSE06 is 4.75 eV, and without phonons nothing is absorbed between the two.", "The transition across r²SCAN+U's least direct gap, at a point near k = (0.13, 0.17, 0.05), is forbidden or nearly so: its Kane energy 2|p|²/m is under 0.01 eV. No transition at that point up to 3.0 eV higher has a mean Kane energy of 1 eV.", "Some polarisation reaches 1 per μm at 4.80 eV, and at 4.88 eV all of them do, a spread of 0.08 eV. The first polarisation lies at 17° from a and the last at 40° from a, 57° apart. In between, the strongest absorption falls back to 1.2 per μm, at 4.88 eV.", "Up to 12 eV, the mean ε₂, smoothed, has a peak of 1.2 at 6.1 eV."]}, "run_times": {"this_property": ["HSE06 single point with band energies (26 atoms, 16 k-points, bands at 8 k-points, spin-polarised): 90 s on 16 vCPUs (AMD EPYC).", "r²SCAN+U single point with independent-particle optics, 2 runs (26 atoms, 128 k-points, spin-polarised): 3.3 min (1 k-point for the optics, 71 empty bands) and 26 min (97 empty bands) on 16 vCPUs (AMD EPYC).", "Together these used 8.2 vCPU-hours."]}}